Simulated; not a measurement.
{"formula": "V2CoRh", "space_group": "P4/mmm", "property": "magnetocrystalline anisotropy and orbital moments", "method": {"name": "r²SCAN with spin–orbit coupling, in the projected form, by second variation, summed by tetrahedra", "program": "dft", "known_error": "On 20 ferromagnetic metals in our tests, given their measured structures and orders, it had the measured easy direction for 16 and the anisotropy constant within a factor of two for 10, but another order can reverse its sign. r²SCAN has no unique form for spins that can tilt. On 60 random magnets with small cells, in the DFT code but with smearing, older PAW data and coarser k-meshes, the spin–orbit part in its multicollinear form, which we trust less, differed from the projected form's by a median of 21%, and had the other sign for 6. In the projected form, second variation came within 10% of self-consistent runs for 56 of the 58 of those that had both."}, "notes": ["In the calculated order, spins are opposed in all of the Co–Co pairs at 3.53 Å and in none at 3.77 Å. The real crystal's pattern can be another.", "The anisotropy is for 0 K, and includes the dipolar energy. We haven't tested the orbital moments against measurements.", "The remaining notes are on the crystal's structure and ground state.", "r²SCAN puts the magnetic metals Cr, Fe and Co too low in energy beside many of their compounds, so one that has been made can seem unstable, most of all where that element is among its competing phases.", "r²SCAN can give a metal moments that are too large, or that the real one lacks, and can choose the wrong order."], "structure": {"cell": {"a": 3.774, "c": 3.535}, "sites": [["V", "2e", 0, 0.5, 0.5], ["Co", "1a", 0, 0, 0], ["Rh", "1c", 0.5, 0.5, 0]], "relaxed_in": "r²SCAN", "starting_structure": "a calculated one from the Alexandria database"}, "values": {"anisotropy_constant_MJ_per_m3": 0.26, "anisotropy_energy_meV_per_magnetic_atom": 0.08, "easy_axis": "c", "direction_is_clear_of_the_k_point_error": true, "orbital_moments_μB": {"spins along c": {"Co": 0.047, "Rh": 0.012}, "spins along a": {"Co": 0.049, "Rh": 0.007}}}, "ground_state": {"method": "r²SCAN", "program": "dft", "energy_above_hull_meV_per_atom": 87, "magnetic_order": "antiferromagnetic"}, "notes_on_the_results": {"notes": ["Spin–orbit coupling is added to the collinear state by second variation. In r²SCAN the spin moments within atomic spheres are Co ±1.21, Rh ±0.12 μB.", "The easy axis is c. Spins at right angles to it, along a, cost 0.080 meV per magnetic atom more, so K = 0.255 MJ/m³, to within about 0.019 from the k-points and how they are summed.", "In meV per magnetic atom, the energy along a less that along c is made of +0.074 from spin–orbit coupling in second variation with smearing, +0.012 from removing the smearing and −0.005 from the dipolar fields between the atoms (without a sample's shape). Half the change in each element's spin–orbit energy is V +0.000, Co +0.089, Rh −0.016. That splits what two elements cause together equally between them, and would add up to the first part if second order were exact.", "Orbital moments are means over a site's atoms, projected on orthogonalised (Löwdin) atomic orbitals, in second variation, and positive where parallel to the atom's spin.", "The dipolar part is summed over the spin density of the run without spin–orbit coupling. It leaves out each atom's field on itself, taking an atom to be all the points that lie nearest to it. With touching spheres as the atoms, it would be −0.006 meV per magnetic atom, in place of −0.005.", "In its projected form, r²SCAN sees the spin density only along the direction that is being tested, so a tilt of the spins away from that direction has no exchange field.", "The finest k-mesh has 3,456 points. The directions' energies are summed on it by tetrahedra, which have no smearing but converge more slowly with the k-mesh. The density, the spin and orbital moments and the elements' shares have a Gaussian smearing of 0.1 eV. The PAW data and the cutoff, of 561 eV, are the defaults of the DFT code."]}, "run_times": {"this_property": ["r²SCAN single point (8 atoms, 432 k-points, spin-polarised): 18 s on 4 vCPUs (Intel Xeon).", "NumPy and SciPy, dipolar sum over the spin density: 4 s on 4 vCPUs (Intel Xeon).", "r²SCAN single point with force-theorem magnetic anisotropy, continued from the converged state (8 atoms, 432 k-points, 3,456-point k-mesh for the non-self-consistent bands, spin-polarised): 2.4 min on 4 vCPUs (Intel Xeon).", "Together these used 11 vCPU-minutes."]}}